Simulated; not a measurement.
{"material": "amorphous SiO₂/largely crystalline HfO₂ with an oxide layer of 75% Ca and 25% Na", "family": "dipole layers between amorphous silica and largely crystalline hafnia", "design": {"dopant": "Ca", "codopant": "Na", "share": 25}, "added_cations_1e14_per_cm2": {"Ca": 5.44, "Na": 1.81}, "method": "Learned potentials made this structure. NEP89 quenched the two films, and PET-MAD relaxed them, and then, with every mass set to 25 u, melted the middle of the stack at 5000 K, held it at 3200 K for 4.5 ps, cooled it to 1400 K in 9 ps and then to 100 K, and relaxed it. r²SCAN at 500 eV (PAW, Γ point, dipole correction) then relaxed it for up to 12 steps, towards 0.12 eV/Å. Atoms tagged 0 stayed where the potentials put them, and those tagged 2 moved as one body. The undoped stacks' and crystalline oxides' values were calculated beforehand in the DFT code, with the same PAW files. A threshold shift is the vacuum step of a blank, which is the same stack with a layer of HfO₂, less this stack's.", "check_against_measurements": "This method missed its check: for six elements, differences between mean shifts were 0.32 V off, where 0.25 was allowed and predicting no change gives 0.44. That supports a large change's direction, and not its size. The other quantities are unchecked. No measured shift was compared for Ca. No measured shift was compared for Na.", "limits": "There is no silicon channel, gate metal or fixed charge, and the layer was put at the interface by hand. The potentials have no explicit long-range electrostatics. PET-MAD's energies favour large dipoles more than r²SCAN's do, so it probably exaggerates differences between layers. The slab's free faces can set its gap. The melt's height is fixed by an assumed volume for each oxide, which the added thickness mostly repeats.", "note": "This is one small glass. Its step scatters from glass to glass by 0.6 to 1.2 V, depending on the layer, so only the mean of many is a prediction. A state's shares are as the DFT code divides it among the atoms, and another division would give other shares.", "zero_of_the_shifts": "The blank only adds HfO₂ to HfO₂, which should shift nothing, yet its vacuum step lies 0.26 ± 0.05 V from that of the stack with no layer, for an unknown cause. So the zero of these shifts is unsure by about that much, and those from the blank were mostly more negative than the measured ones.", "threshold_shift_of_all_cells_V": {"mean": -1.138, "standard_error": 0.086, "cells": 128, "mean_from_the_stack_with_no_layer": -0.874}, "r2SCAN": {"vacuum_step_hafnia_less_silica_eV": -1.322, "slab_gap_eV": 4.348, "highest_filled_state_shares": {"O": 0.95, "Si": 0.03, "Hf": 0.0, "Na": 0.0, "Ca": 0.01}, "lowest_empty_state_shares": {"O": 0.4, "Si": 0.0, "Hf": 0.6, "Na": 0.0, "Ca": 0.0}, "threshold_shift_V": -0.047, "largest_force_left_eV_per_angstrom": 0.084, "dopants": {"Ca": {"effective_coordination_number": 4.52, "oxygen_bond_angstrom": 2.37, "share_of_its_oxygens_on_Si": 0.65, "share_of_its_oxygens_on_Hf": 0.45}, "Na": {"effective_coordination_number": 3.83, "oxygen_bond_angstrom": 2.346, "share_of_its_oxygens_on_Si": 1.0, "share_of_its_oxygens_on_Hf": 0.25}}, "Si_O_Si_bridges": 41, "oxygens_on_one_Si": 14, "O_O_bonds": 0}, "structure_from_the_learned_potentials": {"cell_angstrom": [10.5, 10.5, 28.0], "elements": "O O Si O O O O Si Si O O Si O O O Si O O Si Si Si O O Si O O O Si O O Si Si O O O O O Si Si O O O Si Si O O Si O O Si O O O O O O O O O Si O Si Si O O O O Si Si O O Si Hf O O O Hf Hf O O O Hf O Hf O Hf Hf O O Hf Hf O O O O Hf O O O O Hf Hf O Hf Hf O O O O O O O O O Hf Hf Hf Hf O O O O O Hf O O Hf O O O O Hf O O O Hf Hf O O O Hf O O O Na Ca O O O Ca O Ca Ca O O Ca Na O Ca", "tags": "100010111010110001101101111100110011101101010001000101011110010100001000112212121111212222222122211212122112112211121222122111111112122211221221111111111111111", "positions_angstrom": [[6.427, 6.232, 14.513], [0.514, 7.755, 7.92], [7.578, 5.099, 5.959], [5.448, 2.96, 7.313], [10.399, 2.665, 10.7], [6.96, 9.418, 5.742], [0.987, 1.196, 15.626], [9.755, 6.661, 11.114], [3.391, 0.059, 9.407], [1.35, 4.02, 5.374], [8.289, 1.251, 10.858], [0.034, 3.964, 6.359], [10.223, 5.274, 11.798], [3.044, 0.551, 14.057], [3.249, 5.728, 5.605], [6.077, 6.374, 8.212], [7.47, 6.648, 5.385], [9.727, 6.418, 9.538], [9.729, 1.243, 10.14], [3.808, 7.034, 6.369], [6.914, 1.987, 11.203], [5.116, 4.737, 11.951], [5.039, 7.69, 5.54], [7.569, 8.56, 11.726], [0.168, 7.942, 11.751], [8.245, 7.102, 11.548], [5.813, 1.072, 10.426], [5.733, 4.547, 10.508], [6.71, 7.757, 7.646], [0.316, 5.029, 7.55], [6.143, 10.254, 9.504], [1.6, 0.067, 14.625], [4.504, 6.445, 7.743], [2.979, 3.756, 7.446], [6.968, 3.493, 10.558], [3.002, 0.273, 10.937], [8.709, 9.516, 12.49], [4.164, 3.02, 8.27], [2.132, 4.465, 13.91], [0.013, 10.456, 10.764], [4.05, 3.232, 5.122], [1.836, 6.04, 9.467], [5.555, 2.891, 5.706], [10.218, 3.632, 12.093], [9.461, 0.794, 8.553], [3.743, 1.508, 8.678], [9.966, 0.881, 7.023], [4.713, 9.559, 9.336], [0.534, 10.145, 6.711], [2.902, 4.169, 5.854], [2.411, 9.718, 8.45], [6.09, 5.969, 9.779], [6.595, 4.036, 5.194], [6.359, 1.926, 12.709], [0.008, 2.388, 6.746], [7.136, 9.236, 10.316], [6.363, 8.47, 12.771], [1.596, 9.105, 15.375], [0.626, 10.154, 13.312], [0.559, 6.25, 8.561], [9.084, 4.483, 5.793], [6.067, 7.819, 14.306], [1.488, 8.949, 7.364], [4.464, 3.872, 9.643], [8.576, 0.774, 6.213], [6.12, 1.372, 5.531], [6.996, 5.216, 7.494], [7.029, 0.372, 6.468], [10.318, 9.532, 12.067], [2.605, 8.134, 6.478], [6.599, 0.377, 8.092], [6.583, 7.89, 6.021], [1.532, 1.938, 17.474], [2.798, 8.794, 19.157], [6.343, 5.407, 22.87], [1.424, 0.159, 21.064], [4.186, 3.679, 18.744], [2.535, 8.906, 21.346], [8.038, 3.736, 17.271], [9.2, 3.657, 20.866], [5.362, 5.422, 19.096], [1.475, 5.303, 17.43], [5.577, 7.086, 17.153], [9.419, 3.647, 18.736], [3.9, 1.909, 22.834], [1.732, 8.692, 17.344], [10.448, 0.156, 22.451], [3.954, 0.16, 20.87], [9.149, 1.908, 22.826], [2.538, 1.909, 21.355], [7.785, 5.406, 21.342], [9.148, 5.412, 22.822], [6.344, 8.902, 22.871], [2.789, 1.931, 19.229], [1.092, 1.907, 22.878], [5.199, 0.153, 22.455], [3.951, 3.656, 20.871], [2.49, 5.879, 13.186], [0.048, 9.141, 18.433], [6.67, 3.654, 21.063], [4.229, 7.137, 18.757], [5.198, 7.154, 22.448], [3.489, 3.58, 14.119], [5.198, 3.655, 22.456], [7.786, 1.906, 21.348], [8.062, 5.413, 19.229], [2.776, 5.336, 19.121], [1.421, 3.657, 21.065], [8.087, 0.237, 17.103], [1.578, 5.041, 15.341], [9.198, 7.156, 20.859], [6.671, 0.155, 21.061], [0.033, 5.424, 18.937], [8.084, 7.132, 17.269], [6.789, 1.995, 17.356], [10.446, 3.657, 22.454], [6.73, 8.908, 17.356], [2.535, 5.408, 21.348], [1.09, 5.409, 22.872], [9.202, 0.16, 20.863], [6.898, 8.882, 15.269], [3.949, 7.154, 20.864], [6.343, 1.903, 22.874], [4.196, 0.167, 18.73], [8.031, 1.924, 19.19], [0.336, 3.614, 17.272], [9.211, 0.152, 18.776], [5.308, 1.963, 18.825], [5.488, 3.89, 17.08], [0.031, 1.675, 18.765], [2.709, 0.157, 17.334], [10.446, 7.156, 22.446], [8.031, 8.922, 19.153], [1.417, 7.157, 21.054], [3.901, 8.904, 22.821], [7.785, 8.905, 21.34], [6.795, 5.448, 17.633], [2.939, 7.002, 17.14], [6.669, 7.156, 21.053], [1.092, 8.903, 22.871], [9.481, 7.19, 18.658], [9.15, 8.907, 22.816], [3.899, 5.409, 22.826], [2.901, 3.445, 17.145], [3.366, 8.953, 12.798], [7.523, 0.455, 14.316], [8.94, 3.277, 12.957], [0.416, 7.06, 17.098], [6.509, 2.094, 15.38], [4.107, 6.036, 15.218], [4.486, 8.005, 14.45], [6.889, 4.041, 13.67], [3.823, 1.786, 12.305], [5.316, 8.9, 18.898], [1.209, 3.533, 12.859], [4.195, 2.031, 15.549], [0.778, 7.087, 14.501], [5.518, 0.176, 17.122], [2.926, 5.322, 11.089]]}, "structure_after_r2SCAN": {"cell_angstrom": [10.5, 10.5, 28.0], "elements": "O O Si O O O O Si Si O O Si O O O Si O O Si Si Si O O Si O O O Si O O Si Si O O O O O Si Si O O O Si Si O O Si O O Si O O O O O O O O O Si O Si Si O O O O Si Si O O Si Hf O O O Hf Hf O O O Hf O Hf O Hf Hf O O Hf Hf O O O O Hf O O O O Hf Hf O Hf Hf O O O O O O O O O Hf Hf Hf Hf O O O O O Hf O O Hf O O O O Hf O O O Hf Hf O O O Hf O O O Na Ca O O O Ca O Ca Ca O O Ca Na O Ca", "tags": "100010111010110001101101111100110011101101010001000101011110010100001000112212121111212222222122211212122112112211121222122111111112122211221221111111111111111", "positions_angstrom": [[6.346, 6.166, 14.485], [0.514, 7.755, 7.92], [7.578, 5.099, 5.959], [5.448, 2.96, 7.313], [10.334, 2.514, 10.699], [6.96, 9.418, 5.742], [0.756, 1.161, 15.393], [9.677, 6.494, 11.118], [3.4, 0.054, 9.388], [1.35, 4.02, 5.374], [8.22, 1.115, 10.867], [0.034, 3.964, 6.359], [10.004, 5.083, 11.81], [2.872, 0.631, 13.833], [3.249, 5.728, 5.605], [6.077, 6.374, 8.212], [7.47, 6.648, 5.385], [9.737, 6.341, 9.534], [9.661, 1.12, 10.143], [3.808, 7.034, 6.369], [6.855, 1.907, 11.151], [5.233, 4.745, 11.939], [5.039, 7.69, 5.54], [7.468, 8.394, 11.603], [0.067, 7.787, 11.776], [8.149, 6.942, 11.461], [5.784, 0.957, 10.382], [5.777, 4.476, 10.486], [6.71, 7.757, 7.646], [0.316, 5.029, 7.55], [6.132, 10.17, 9.453], [1.455, 0.082, 14.395], [4.504, 6.445, 7.743], [2.979, 3.756, 7.446], [6.976, 3.389, 10.435], [3.003, 0.267, 10.907], [8.565, 9.348, 12.405], [4.164, 3.02, 8.27], [2.052, 4.419, 13.642], [-0.113, 10.249, 10.652], [4.05, 3.232, 5.122], [1.863, 6.063, 9.435], [5.555, 2.891, 5.706], [10.104, 3.448, 12.094], [9.461, 0.794, 8.553], [3.743, 1.508, 8.678], [9.966, 0.881, 7.023], [4.686, 9.497, 9.286], [0.534, 10.145, 6.711], [2.902, 4.169, 5.854], [2.411, 9.718, 8.45], [6.034, 5.949, 9.772], [6.595, 4.036, 5.194], [6.206, 1.926, 12.608], [0.008, 2.388, 6.746], [7.113, 9.097, 10.187], [6.171, 8.248, 12.525], [1.541, 9.111, 15.104], [0.402, 10.167, 13.174], [0.559, 6.25, 8.561], [9.084, 4.483, 5.793], [5.905, 7.71, 14.114], [1.488, 8.949, 7.364], [4.468, 3.848, 9.653], [8.576, 0.774, 6.213], [6.12, 1.372, 5.531], [6.996, 5.216, 7.494], [7.029, 0.372, 6.468], [10.169, 9.387, 11.987], [2.605, 8.134, 6.478], [6.599, 0.377, 8.092], [6.583, 7.89, 6.021], [1.366, 1.973, 17.17], [2.625, 8.826, 18.852], [6.157, 5.424, 22.553], [1.238, 0.176, 20.747], [4.012, 3.715, 18.432], [2.349, 8.923, 21.029], [7.884, 3.772, 16.95], [9.014, 3.674, 20.548], [5.195, 5.448, 18.764], [1.309, 5.345, 17.125], [5.406, 7.145, 16.874], [9.26, 3.684, 18.412], [3.714, 1.926, 22.517], [1.568, 8.702, 17.054], [10.262, 0.173, 22.134], [3.768, 0.177, 20.553], [8.963, 1.926, 22.508], [2.352, 1.926, 21.038], [7.598, 5.423, 21.025], [8.961, 5.429, 22.504], [6.158, 8.919, 22.553], [2.606, 1.956, 18.922], [0.905, 1.924, 22.561], [5.013, 0.17, 22.138], [3.765, 3.673, 20.554], [2.384, 5.694, 12.721], [-0.124, 9.176, 18.129], [6.484, 3.671, 20.746], [4.066, 7.168, 18.46], [5.012, 7.171, 22.131], [3.423, 3.578, 13.929], [5.012, 3.672, 22.139], [7.6, 1.923, 21.031], [7.884, 5.446, 18.9], [2.598, 5.351, 18.816], [1.235, 3.674, 20.748], [7.943, 0.252, 16.772], [1.571, 5.146, 15.038], [9.012, 7.173, 20.542], [6.485, 0.172, 20.744], [-0.144, 5.442, 18.635], [7.92, 7.182, 16.961], [6.63, 2.03, 17.114], [10.26, 3.674, 22.136], [6.552, 8.943, 17.072], [2.348, 5.426, 21.031], [0.904, 5.426, 22.555], [9.016, 0.178, 20.546], [6.665, 8.897, 14.98], [3.763, 7.171, 20.547], [6.157, 1.92, 22.557], [4.016, 0.2, 18.436], [7.857, 1.942, 18.876], [0.179, 3.658, 16.943], [9.056, 0.173, 18.464], [5.127, 2.006, 18.544], [5.32, 3.926, 16.755], [-0.154, 1.719, 18.444], [2.558, 0.191, 17.034], [10.26, 7.173, 22.128], [7.852, 8.961, 18.844], [1.231, 7.174, 20.736], [3.715, 8.922, 22.504], [7.598, 8.922, 21.023], [6.636, 5.495, 17.285], [2.783, 7.021, 16.854], [6.482, 7.173, 20.736], [0.906, 8.92, 22.553], [9.308, 7.217, 18.35], [8.964, 8.924, 22.499], [3.713, 5.426, 22.509], [2.749, 3.454, 16.834], [3.844, 9.407, 12.655], [7.645, 0.534, 14.204], [8.832, 3.004, 12.937], [0.253, 7.09, 16.831], [6.438, 2.103, 15.152], [4.019, 5.849, 15.071], [4.304, 7.797, 14.145], [6.835, 3.945, 13.657], [3.562, 2.083, 12.059], [5.142, 8.939, 18.606], [1.068, 3.342, 12.862], [4.112, 1.936, 15.285], [1.074, 7.17, 13.941], [5.353, 0.226, 16.843], [3.395, 6.066, 10.865]]}, "run_times": ["melt and quench of 2 cells with the learned potential PET-MAD, 64 runs (159 atoms): 2,047 to 5,089 s each on 4 vCPUs (AMD EPYC, Intel Xeon).", "r²SCAN relaxation, 128 runs (159 atoms): 94 to 1,174 s each on 16 vCPUs (AMD EPYC, Intel Xeon).", "HSE06 single point, 4 runs (159 atoms): 416 to 817 s each on 16 vCPUs (AMD EPYC, Intel Xeon)."]}